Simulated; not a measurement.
{"formula": "Bi4V2O11", "space_group": "Cm", "property": "point defect", "of": {"defect": "interstitial H"}, "method": {"name": "r²SCAN supercell at one k-point, searched from several starting structures in PBEsol, corrected for its size, and set against HSE06's band edges", "program": "VASP 6.6.1, with our DFT code for the band edges and the permittivity, and pydefect 0.10.1 for the correction", "known_error": "This sort of defect wasn't checked systematically, but donors' levels deeper than 0.1 eV were 0.4 eV from measured ones on average, and anion vacancies' 0.6 eV; formation energies were 0.5 eV off for Schottky and Frenkel pairs, nearly all in halides, and a like calculation of neutral oxygen vacancies was 0.8 eV off."}, "notes": ["Charges from +1 to −3 were calculated, in a supercell of 68 atoms whose images lie 9.9 Å apart. There, at one mean-value k-point, away from Γ, VASP relaxed 18 defect structures with PBEsol, and then, with r²SCAN, the best at each charge that the defect held. A relaxation stops, often at its first step in the second functional, once it is predicted to gain under 4 meV more in the first or 8 meV in the second, and that gain is counted. One that runs out of steps may have up to 50 meV left. The size correction (after Kumagai and Oba) uses a static permittivity of 29 to 44 by axis.", "A charge more negative than −1 would be unusual for this defect, and isn't counted. Its last electrons may be trapped on the host's atoms beside it. Whether a charge more negative than 0 is stable isn't known, since that turns on an energy that this method can't give.", "Each charge's spin was chosen at a k-point that splits degenerate levels, and in PBEsol unless another came close there, so a higher one may be the true one. Only its likeliest places were calculated, so a lower one may have been missed. Only the nearest neighbours are listed, so longer bonds may be left out. In such a compound of Bi and V, HSE06's gap may be too wide as well as too narrow, and the levels' depths err with it. The edges' error also passes into the formation energies of charged states, and of those with a shallow or localised carrier.", "The remaining notes are on the crystal's structure and ground state.", "With spin–orbit coupling a gap in r²SCAN is usually too narrow, so it needn't be nearer the real one than the gap without."], "caution": "Some of these results are doubtful; see the notes after them.", "structure": {"cell": {"a": 5.68, "b": 15.153, "c": 5.63, "beta": 92.21}, "sites": [["Bi", "4b", 0, 0.1612, 0], ["Bi", "4b", 0.0706, 0.3238, 0.4774], ["V", "2a", 0.0725, 0, 0.5125], ["V", "2a", 0.502, 0, 0.9422], ["O", "2a", 0.2795, 0, 0.119], ["O", "2a", 0.3731, 0, 0.6435], ["O", "2a", 0.9185, 0, 0.7546], ["O", "4b", 0.132, 0.3988, -0.0022], ["O", "4b", 0.3007, 0.2471, 0.2246], ["O", "4b", 0.3202, 0.2501, 0.7071], ["O", "4b", 0.4914, 0.4023, 0.3817]], "relaxed_in": "r²SCAN", "starting_structure": "a calculated one from the Alexandria database"}, "values": {"host_band_gap_eV": 3.69, "stable_charges": [1, 0], "further_charges_may_be_stable": true, "transition_levels": [{"charges": "+1/0", "above_valence_band_eV": 2.79, "below_conduction_band_eV": 0.91}], "formation_energy_with_fermi_level_at_valence_band_top_eV": {"+1": -1.63, "0": 1.16}, "formation_energy_with_fermi_level_in_mid_gap_eV": 0.22, "growth_for_these_energies": {"favours_the_defect": "most", "chemical_potentials_from_elements_at_0_K_eV": {"H": -0.72}, "in_equilibrium_with": ["the phases into which the crystal would decompose, in its place", "solid BiVO₄ from the Materials Project", "solid Bi₂₄V₂O₄₁ from the Materials Project", "solid H₂O from the Materials Project", "solid Bi₆V₃O₁₆ from the Materials Project"]}, "unpaired_electrons": {"+1": 0, "0": 1}, "capture_of_a_carrier": {"charge_before": 0, "captures": "hole", "zero_phonon_line_eV": 2.79, "relaxation_energy_eV": 0.96, "mean_phonon_energy_meV": 64, "huang_rhys_factor": null, "classical_barrier_to_nonradiative_capture_eV": 0.88, "emission_peak_if_radiative_eV": 1.83, "emission_width_at_300_K_eV": 0.63}}, "ground_state": {"method": "r²SCAN", "program": "our DFT code", "energy_above_hull_meV_per_atom": 17, "magnetic_order": "none"}, "notes_on_the_results": {"notes": ["The perfect crystal gains by a distortion that a defect or a carrier set off in another calculation, so it is probably unstable at 0 K, and these numbers are for the undistorted form.", "Aligned by the mean electrostatic potential, HSE06's valence-band top lies 0.49 eV below r²SCAN's, and its conduction-band bottom 0.40 eV above r²SCAN's, whose gap is 2.80 eV with the supercell's settings. These values leave out spin–orbit coupling, which narrows the ground state's gap by 0.18 eV. Unless it is said below, a deep level stays put while those edges move, so its depth changes by that edge's shift.", "At a charge of +1, it has 1 O at 1.01 Å. At a charge of 0, with one unpaired electron and 73% of the atoms' spin on one V, it has 1 O at 1.00 Å. At a charge of −2, with one unpaired electron and 84% of the atoms' spin on one V, it has 1 V at 1.63 Å. At a charge of −3, with two unpaired electrons and 66% of the atoms' spin on two V, it has 1 V at 1.64 Å.", "These energies put the crystal 7 meV per atom above its competing phases of other formulas, which is within the functional's error, so it is taken as level with them, which narrows the chemical potentials' range or fixes them.", "At a charge of 0 the defect can capture a hole from the valence-band top, which frees 2.79 eV. The atoms then move, by 5.5 amu^½ Å in mass-weighted distance, and give 0.96 eV to phonons, so the emission peaks at 1.83 eV. Of that relaxation, 0.26 eV is the correction for the cell's size, mostly for the ions' polarisation beyond it. The motion and its forces are only those within the cell. By the forces that set off that motion, the phonons' mean energy is 64 meV, and so the Huang–Rhys factor is 15. That makes the band 0.58 eV wide at half its height in the cold, and 0.63 eV at 300 K. The two states' parabolas cross 0.88 eV up, which is the classical barrier to capture without light. Any error in HSE06's gap passes into these energies. Stiff modes rule the phonons' mean energy, and far softer ones the atoms' motion, so that Huang–Rhys factor can't be trusted. The hole is taken from its band's edge, though by this method it first traps itself in this crystal, by 0.38 eV, which would lower the zero-phonon line by as much. In our tests in GaN, this method's emission peaks were 0.15 to 0.9 eV too low.", "At a charge of −1 and −3 at least one starting structure didn't settle, or rearranged the whole cell, and is left out.", "These numbers aren't settled, and are only for information. With the Fermi level at the valence-band top, the formation energy came out at 4.22 eV at a charge of −1, 7.19 eV at −2 and 10.29 eV at −3. Counted from the valence-band top, the runs put the level (0/−2) at 3.02 eV and the level (−2/−3) at 3.10 eV.", "H₂ and O₂ are taken as no richer than at 1000 K and 1 bar, and all else is at 0 K. Steam and hydrogen's other gaseous compounds are counted only as solids at 0 K, so in a crystal that hydrogen reduces easily the true formation energy is higher. With the Fermi level less than 1.63 eV above the valence-band top its energy is below zero, so it would form until it had pushed the Fermi level back.", "The remaining notes are on the crystal's structure and ground state.", "The crystal's relaxation moved far from the starting structure.", "Such an estimate is often off by about 10 meV per atom. The estimate rests on a structure that a learned potential relaxed, and DFT didn't.", "Another structure of this formula, one from the Materials Project in space group P2_1/c, lies 11 meV per atom below the crystal.", "Without spin–orbit coupling, a wide gap in r²SCAN of an oxide of Bi is typically within about 10% of the measured edge of absorption."]}, "run_times": {"this_property": ["Our DFT code, r²SCAN single point (17 atoms, 36 k-points): 12 s on 4 vCPUs (AMD EPYC).", "Our DFT code, HSE06 single point with band energies (17 atoms, 36 k-points, bands at 4 k-points): 94 s on 16 vCPUs (AMD EPYC).", "Our DFT code, r²SCAN single point with band energies (17 atoms, 90 k-points, bands at 4 k-points): 34 s on 4 vCPUs (AMD EPYC).", "Our DFT code, r²SCAN DFPT Γ-point phonons, permittivity and Born charges with their ground state (17 atoms, 75 k-points, further k-points of its own for the field's response): 86 s on 16 vCPUs (AMD EPYC).", "pydefect, finite-size charge corrections, 29 runs: 2 to 3 s each on 4 vCPUs (AMD EPYC), summing to 65 s.", "Its runs, timed or not, include those on the perfect crystal, and any on an element, but not those behind its hull of competing phases."]}}